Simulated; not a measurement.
{"formula": "CsLiBaI4", "space_group": "P2_1/m", "property": "relaxed structure and formation energy", "method": {"name": "r²SCAN+rVV10", "program": "our DFT code"}, "notes": ["A learned potential took the relaxation's first steps, and DFT finished it. No distortion of lower symmetry was looked for, except any that an order of spins or orbitals brings, so the crystal may be unstable against one.", "The values with spin–orbit coupling rest on a further run, with no atom moved. All the others leave it out. In our tests on six compounds, our DFT code and VASP differed by 0.01 eV per atom on average in the coupling's effect on the formation energy.", "The hull is built from a list of measured and predicted phases of these elements, in the same method. Most of those were relaxed by a learned potential and then loosely by DFT, which in a few left the potential's cell as it was.", "A label such as I1 counts that element's sites, in the structure's order.", "The formation energy is relative to bcc Cs, bcc Li, bcc Ba and solid I₂.", "Our list of phases has no other structure of this formula, so none was compared.", "The gap of a halide in r²SCAN+rVV10 is typically 25 to 35% too narrow, by our tests.", "With spin–orbit coupling a gap in r²SCAN+rVV10 is usually too narrow, so it needn't be nearer the real one than the gap without."], "values": {"formation_energy_eV_per_atom": -1.791, "energy_above_hull_meV_per_atom": 22, "cohesive_energy_eV_per_atom": 3.28, "band_gap_eV": 3.79, "gap_is_direct": false, "least_direct_gap_eV": 3.88, "density_g_per_cm3": 4.35, "volume_Å3_per_atom": 42.84, "magnetic_order": "none", "formation_energy_with_spin_orbit_eV_per_atom": -1.775, "band_gap_with_spin_orbit_eV": 3.59, "least_direct_gap_with_spin_orbit_eV": 3.78, "dimensions_of_bonding": 3, "is_polar": false, "nearest_neighbours_Å": {"Li–I": 2.68, "Ba–I": 3.44, "Cs–I": 3.74}, "neighbours": {"Cs": "8 I at 3.74 to 4.16 Å [1 more I at 4.70 Å]", "Li": "4 I (1 at 2.68 and 3 at 2.70 Å) [LiI₄ tetrahedron, angles 100 to 117°]", "Ba": "8 I (6 at 3.44 to 3.52 and 2 at 4.22 Å) and 2 Li at 4.01 and 4.11 Å [1 more I at 4.64 Å]", "I1": "1 Li at 2.68 Å, 1 Ba at 3.49 Å and 3 Cs (1 at 3.89 and 2 at 4.16 Å)", "I2": "1 Li at 2.70 Å, 3 Ba (1 at 3.44 and 2 at 4.22 Å) and 1 Cs at 3.74 Å", "I3": "1 Li at 2.70 Å, 2 Ba at 3.48 and 3.52 Å and 2 Cs at 3.88 and 4.01 Å"}, "lowest_mixture_of_other_formulas": [{"formula": "CsBa2I5", "space_group": "P2_1/c", "share_of_atoms": 0.571, "formation_energy_eV_per_atom": -2.039, "structure_is_by_analogy": true}, {"formula": "Cs3Li2I5", "space_group": "C2/m", "share_of_atoms": 0.238, "formation_energy_eV_per_atom": -1.628, "structure_is_from": "the Materials Project"}, {"formula": "LiI", "space_group": "Fm-3m", "share_of_atoms": 0.191, "formation_energy_eV_per_atom": -1.365, "structure_is_from": "the Materials Project"}], "energy_above_that_mixture_meV_per_atom": 22}, "structure": {"cell": {"a": 7.654, "b": 7.997, "c": 10.451, "beta": 110.33}, "sites": [["Cs", "2e", 0.2487, 0.25, 0.4373], ["Li", "2e", 0.7122, 0.25, 0.8076], ["Ba", "2e", 0.271, 0.25, 0.9463], ["I", "2e", 0.902, 0.25, 0.6349], ["I", "2e", 0.9157, 0.25, 0.077], ["I", "4f", 0.4727, 0.5084, 0.7686]], "relaxed_in": "r²SCAN+rVV10", "before_relaxation": {"source": "a calculated one from the Alexandria database", "space_group": "P2_1/m", "cell": {"a": 8.012, "b": 8.203, "c": 10.579, "beta": 108.76}, "sites": [["Cs", "2e", 0.2393, 0.25, 0.4375], ["Li", "2e", 0.7228, 0.25, 0.816], ["Ba", "2e", 0.2716, 0.25, 0.9467], ["I", "2e", 0.9183, 0.25, 0.6474], ["I", "2e", 0.9273, 0.25, 0.0783], ["I", "4f", 0.4875, 0.504, 0.7774]]}}, "notes_on_the_results": {"notes": ["Through its 4 I, Li shares edges with 4 Ba. Through its 8 I, Ba shares edges with 4 Li and 4 Ba, and corners with 2 Ba. That count leaves out Cs.", "No moments survive from a start with parallel spins.", "The band gap is indirect, from Γ to the zone-boundary point k = (0.5, 0, 0). The least direct gap lies at the zone-boundary point k = (0.5, 0, 0). Here k is in the reciprocal axes of the conventional cell."], "on_the_method": {"known_error": "On compounds with a large volume per atom in our tests, it missed measured formation enthalpies by 0.06 eV per atom and volumes by 1.7% on average. Its competing phases and elements may have used any of our builds. Put on one zero, their energies agreed within 0.13 meV per atom in nine of ten, but about one magnetic run in fifty ended in another state."}}, "run_times": {"relaxation_and_ground_state": ["The learned potential PET-MAD, first guess at the structure, which DFT may not use (14 atoms): 10 s on 4 vCPUs (AMD EPYC).", "Our DFT code, r²SCAN+rVV10 single point, 2 runs (14 atoms): 12 s (12 k-points) and 39 s (16 k-points, spin-polarised) on 4 vCPUs (Intel Xeon).", "Our DFT code, r²SCAN+rVV10 relaxation, 2 runs (14 atoms): 15 s (16 k-points, 7 steps) and 27 s (72 k-points, 2 steps) on 16 vCPUs (Intel Xeon).", "Our DFT code, r²SCAN+rVV10 single point with band energies, 2 runs (14 atoms, 3×3×3 k-mesh): 18 s (bands at 21 k-points) and 24 s (bands at 56 k-points) on 16 vCPUs (Intel Xeon).", "Our DFT code, r²SCAN+rVV10+SOC single point with band energies, 2 runs (14 atoms, 12 k-points): 29 s (with a search for the band edges over many further k-points) and 37 s (bands at 14 k-points) on 16 vCPUs (Intel Xeon).", "Together these used 44 vCPU-minutes."]}}